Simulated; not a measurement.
{"formula": "SrCaRu2Si4", "space_group": "Pm", "property": "core-level shift in X-ray photoemission", "of": {"line": "Ca 2p", "reference": "calcium, in space group 225"}, "method": {"name": "r²SCAN without spin–orbit coupling, with a core electron lifted to the Fermi level on one atom in a supercell of 32 atoms, and the valence electrons relaxed (ΔSCF). Our own script subtracts the reference crystal's result", "program": "VASP 6.6.1", "known_error": "In our tests on 43 lines of metals it missed the measured shifts by 0.3 eV on average, and Pd's and Pt's in intermetallics were about 0.6 too high."}, "notes": ["A positive shift is a higher binding energy than the reference's. The initial-state part is from the level's depth in the ground state, and the screening part is positive where the hole is screened less well than in the reference. Satellites, vibrations and surfaces are left out.", "The level's depth is from the crystal's own cell, and the screening part from two runs of the supercell with the same settings, with the hole and without. There the hole's atom is a species of its own, and the others may have softer PAW files.", "The reference was calculated at its measured structure."], "values": {"binding_energy_from_the_fermi_level_eV": 345.14, "binding_energy_shift_eV": -1.06, "initial_state_part_eV": -1.6, "screening_part_eV": 0.55, "counted_from": "the Fermi level", "reference_counted_from": "the Fermi level"}, "structure": {"cell": {"a": 4.582, "b": 3.994, "c": 8.355, "beta": 102.56}, "sites": [["Sr", "1a", 0, 0, 0], ["Ca", "1b", 0.1582, 0.5, 0.3949], ["Ru", "1a", 0.6969, 0, 0.5796], ["Ru", "1b", 0.456, 0.5, 0.8048], ["Si", "1a", 0.2458, 0, 0.6822], ["Si", "1a", 0.6101, 0, 0.2886], ["Si", "1b", 0.5477, 0.5, 0.1068], ["Si", "1b", 0.9075, 0.5, 0.6997]], "relaxed_in": "r²SCAN", "starting_structure": "a calculated one from the Open Quantum Materials Database"}, "ground_state": {"method": "r²SCAN", "program": "our DFT code", "energy_above_hull_meV_per_atom": 11, "magnetic_order": "none"}, "run_times": {"this_property": ["VASP, r²SCAN ground state with its core levels, 2 runs: 11 s (1 atom, 17×17×17 k-mesh) and 2.5 min (8 atoms, 616 k-points) on 16 vCPUs.", "VASP, r²SCAN ΔSCF core-level binding energy from a ground state and a core-hole run, 2 runs: 12 min (32 atoms, 36 k-points) and 15 min (27 atoms, 3×3×3 k-mesh) on 16 vCPUs (AMD EPYC).", "Together these used 7.9 vCPU-hours.", "Its runs, timed or not, include those on its reference."]}}